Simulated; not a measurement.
{"formula": "KV2O4(IO3)3", "space_group": "Ima2", "property": "the band gap in LAK, TASK, mTASK or HLE17, semilocal stand-ins for a hybrid", "method": {"name": "a meta-GGA made for gaps, starting from the crystal as relaxed in r²SCAN", "program": "VASP 6.6.1", "settings": {"functional": "mTASK"}, "run_in": "mTASK", "in_general": "Each meta-GGA is self-consistent on the ground state's structure and magnetic order, without spin–orbit coupling. Against measured gaps, our mean signed errors for s–p semiconductors and for insulators over 4.5 eV were: TASK +0.1 and −0.5 eV, mTASK +0.4 and +0.5, LAK −0.2 and −2.4, HLE17 −0.3 and −1.7, and r²SCAN −0.6 and −2.5. All were low for oxides with empty d shells, and TASK averaged −0.7 in oxides and fluorides. VASP gives the levels, and our own scripts find the band edges. Any check in GPAW calls Libxc through a wrapper of our own for LAK and HLE17, and makes some of its PAW files afresh."}, "structure": {"cell": {"a": 13.806, "b": 10.267, "c": 8.093}, "sites": [["K", "4b", 0.25, 0.1064, 0.0047], ["V", "8c", 0.129, 0.017, 0.4594], ["I", "4b", 0.25, 0.7199, 0.2141], ["I", "8c", 0.0113, 0.2457, 0.2268], ["O", "4a", 0, 0, 0.5043], ["O", "4b", 0.25, 0.5191, 0.8795], ["O", "4b", 0.25, 0.6525, 0.4179], ["O", "8c", 0.0408, 0.1581, 0.9037], ["O", "8c", 0.1005, 0.11, 0.2551], ["O", "8c", 0.0973, 0.6597, 0.7982], ["O", "8c", 0.1496, 0.6175, 0.1309], ["O", "8c", 0.1531, 0.141, 0.5743]], "relaxed_in": "r²SCAN", "starting_structure": "a measured one from the Crystallography Open Database"}, "values": {"band_gap_in_mTASK_in_eV": 2.15, "excess_of_the_least_direct_gap_over_the_band_gap_in_mTASK_in_eV": 0}, "notes_on_the_results": {"notes": ["Band gap in mTASK, by VASP, on the structure that r²SCAN gave: 2.15 eV, direct, at the zone-boundary point k = (1, 0, 0). Here k is in the reciprocal axes of the conventional cell.", "Band gap in r²SCAN itself, by our DFT code in the ground state: 1.85 eV, direct, at the zone-boundary point k = (1, 0, 0)."]}, "run_times": {"this_calculation": ["VASP, mTASK ground state and band-edge search (38 atoms, 3×3×3 k-mesh): 27 min on 16 vCPUs (AMD EPYC)."]}}